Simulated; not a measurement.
{"formula": "YCoNiGe2", "space_group": "I-4m2", "property": "magnetic moments under pressure", "method": {"name": "r²SCAN, from cells of slightly less and more volume with the shape and atoms relaxed, at 0 K", "program": "dft", "known_error": "In our tests of r²SCAN on three strongly magnetic metals, the net moment's fall with pressure was within 12% of the measured one in two of them, but three times too small in YFe₂, and in 29 crystals whose d ln m/d ln V was 1 or more, another meta-GGA found no magnetic order in half, and typically differed by a factor of two in the rest."}, "notes": ["The remaining notes are on the crystal's structure and ground state.", "r²SCAN can give a metal moments that are too large, or that the real one lacks, and can choose the wrong order."], "values": {"log_moment_slope_with_log_volume": 1.15, "hydrostatic_bulk_modulus_GPa": 125}, "structure": {"cell": {"a": 4.022, "c": 9.838}, "sites": [["Y", "2a", 0, 0, 0], ["Co", "2c", 0, 0.5, 0.25], ["Ni", "2d", 0, 0.5, 0.75], ["Ge", "4e", 0, 0, 0.3712]], "relaxed_in": "r²SCAN", "starting_structure": "a calculated one from the Alexandria database"}, "ground_state": {"method": "r²SCAN", "program": "dft", "energy_above_hull_meV_per_atom": 0, "magnetic_order": "ferromagnetic"}, "notes_on_the_results": {"notes": ["With 2% less and more volume (steps of 0.02 in ln V), and the shape and atoms relaxed, in the same magnetic order, the pressure changes by +2.62 and −2.38 GPa, which is a bulk modulus of 125 GPa. Each 1% of volume changes a by 0.35% and c by 0.29%.", "The integral of the spin density's size, which is 0.36 μB per atom, changes by −2.31% when squeezed and by +2.30% when stretched, so d ln m/d ln V is 1.15. The net moment changes by −0.033 and +0.032 μB per formula unit."]}, "run_times": {"this_property": ["r²SCAN relaxation in a fixed cell, 5 runs (5 atoms, 1,125 k-points, spin-polarised): from 11 s (1 step) to 17 s (3 steps) on 16 vCPUs (AMD EPYC), summing to 68 s."]}}